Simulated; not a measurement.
{"formula": "LiAgYCl5", "space_group": "C2/c", "property": "spin–orbit splittings at the band edges", "method": {"name": "r²SCAN with spin–orbit coupling", "program": "dft", "known_error": "In our tests on 11 semiconductors with no atom heavier than tellurium, r²SCAN's split-off energies were typically 5% under the measured ones (in Carrier and Wei, arXiv:cond-mat/0403409), while its gaps are usually too narrow, and its spin splittings have had only one test against measurement (Sakano et al., arXiv:1205.3005)."}, "notes": ["The bands, and so the gap, were made self-consistent with spin–orbit coupling, with no atom moved.", "The crystal has an inversion, which with time reversal keeps every level twofold, so no band's spins are split.", "The remaining notes are on the crystal's structure and ground state.", "r²SCAN+rVV10 puts Cu's and Ag's filled d levels too high, so such a compound's gap is typically 1 to 2 eV too narrow, and can close."], "values": {"r²SCAN_gap_without_the_coupling_eV": 3.96, "r²SCAN_gap_with_the_coupling_eV": 3.94, "valence_top_at": "Γ", "conduction_bottom_at": "Γ", "valence_spin_splitting_meV": 0, "valence_spin_splitting_coefficient_α_eV_Å": 0, "conduction_spin_splitting_meV": 0, "conduction_spin_splitting_coefficient_α_eV_Å": 0}, "structure": {"cell": {"a": 7.195, "b": 12.352, "c": 9.533, "beta": 110.02}, "sites": [["Li", "4e", 0, 0.285, 0.25], ["Ag", "4e", 0, 0.5623, 0.25], ["Y", "4a", 0, 0, 0], ["Cl", "4e", 0, 0.9082, 0.25], ["Cl", "8f", 0.1551, 0.404, 0.4548], ["Cl", "8f", 0.1819, 0.173, 0.1427]], "relaxed_in": "r²SCAN+rVV10", "starting_structure": "a calculated one from the Alexandria database"}, "ground_state": {"method": "r²SCAN+rVV10", "program": "dft", "energy_above_hull_meV_per_atom": 46, "magnetic_order": "none"}, "notes_on_the_results": {"notes": ["Without the coupling, neither edge is a threefold level that lies clear of the other bands, so no split-off energy is given."]}, "run_times": {"this_property": ["r²SCAN single point (16 atoms, 24 k-points): 17 s on 4 vCPUs (Intel Xeon).", "r²SCAN single point (16 atoms, 96 k-points): 9 s on 16 vCPUs (Intel Xeon).", "r²SCAN single point with band energies (16 atoms, 24 k-points, bands at 76 k-points): 15 s on 16 vCPUs (Intel Xeon).", "r²SCAN single point with band energies (16 atoms, 24 k-points, bands at 5 k-points): 11 s on 4 vCPUs (AMD EPYC).", "r²SCAN+SOC single point with band energies (16 atoms, 24 k-points, with a search for the band edges over many further k-points): 14 s on 16 vCPUs (AMD EPYC).", "Together these used 12 vCPU-minutes."]}}